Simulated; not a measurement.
{"formula": "GaBi", "space_group": "F-43m", "property": "band gap", "method": {"name": "HSE06, without phonons or spin–orbit coupling, but for the values that name the coupling", "program": "dft", "known_error": "In our tests HSE06 closed several narrow gaps, of up to 0.3 eV, and an optical one of 0.75 eV. A zero can also be false where the real crystal has a lower symmetry."}, "caution": "The crystal's structure or ground state is in some doubt; see the notes after the results.", "structure": {"cell": {"a": 6.318}, "sites": [["Ga", "4a", 0, 0, 0], ["Bi", "4c", 0.25, 0.25, 0.25]], "relaxed_in": "r²SCAN+rVV10", "starting_structure": "a calculated one from the Materials Project"}, "values": {"band_gap_eV": 0.0, "band_gap_with_spin_orbit_eV": 0.0}, "ground_state": {"method": "r²SCAN+rVV10", "program": "dft", "energy_above_hull_meV_per_atom": 5, "band_gap_eV": 0.0, "band_gap_with_spin_orbit_eV": 0.0, "magnetic_order": "none"}, "notes_on_the_results": {"notes": ["The bands touch, cross or nearly do, so any gap is under 0.05 eV.", "The band edges aren't followed once the gap has closed, so how far the bands overlap or have crossed is unknown.", "When HSE06 is made self-consistent with spin–orbit coupling, any gap is still under 0.05 eV.", "The remaining notes are on the crystal's structure and ground state.", "Only estimates put some other structures of this formula higher, so one may still be lower. They rest partly on a stored DFT result in the DFT code's r²SCAN, shifted by a fit to the scale of the DFT code's r²SCAN+rVV10, and partly on a structure that a learned potential relaxed, and DFT didn't.", "The ground state's bands, in r²SCAN+rVV10, touch or overlap only slightly, and that functional can close a real gap.", "Spin–orbit coupling takes the ground state's density of states at the Fermi level from 0.05 to 0.10 per eV per atom."]}, "run_times": {"this_property": ["HSE06 single point with band energies (2 atoms, 6×6×6 k-mesh, bands at 1 k-point): 9 s on 16 vCPUs (AMD EPYC).", "HSE06+SOC single point (2 atoms, 6×6×6 k-mesh): 22 s on 16 vCPUs (AMD EPYC).", "Together these used 8.3 vCPU-minutes."]}}